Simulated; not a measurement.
{"formula": "CaMn2O4", "space_group": "Cmcm", "property": "Bader charges", "method": {"name": "r²SCAN+U (U = 1.7 eV on Mn), with Bader's analysis of the density", "program": "our DFT code", "known_error": "In our tests on over 100 crystals, our DFT code's and VASP's mean charges of an element differed by 0.01 e in the median, and by about 0.3 e at most, in perchlorates, where our DFT code's match a calculation with all the electrons."}, "notes": ["Sites are numbered by element in the order of the structure's list, and are given only where an element's atoms differ by 0.05 e or more.", "A Bader charge is not an oxidation state: in a salt it's usually smaller, and in an alloy it also counts how the atoms share the space.", "Our own script averages the atoms' charges, and gives any maximum of the density on a bond between two like atoms of a non-metal or metalloid to those atoms.", "The remaining notes are on the crystal's structure and ground state.", "In our tests on oxides, the gap in r²SCAN with a U missed measured ones by 0.5 eV on average, and was about as often too wide as too narrow.", "r²SCAN+U can choose the wrong magnetic order, or give one to a crystal that really has none."], "structure": {"cell": {"a": 3.11, "b": 9.983, "c": 9.628}, "sites": [["Ca", "4c", 0, 0.1007, 0.25], ["Mn", "8f", 0, 0.3618, 0.0677], ["O", "4a", 0, 0, 0], ["O", "4c", 0, 0.4319, 0.25], ["O", "8f", 0, 0.2768, 0.6067]], "relaxed_in": "r²SCAN+U (U = 1.7 eV on Mn)", "starting_structure": "a calculated one from the Materials Project"}, "values": {"mean_charges_e": {"Ca": 1.57, "Mn": 1.8, "O": -1.29}, "charges_of_unlike_sites_e": {"O1": -1.36, "O2": -1.29, "O3": -1.26}, "mean_basin_volumes_Å3": {"Ca": 10.6, "Mn": 8.0, "O": 12.0}}, "ground_state": {"method": "r²SCAN+U", "program": "our DFT code", "energy_above_hull_meV_per_atom": 47, "magnetic_order": "antiferromagnetic"}, "notes_on_the_results": {"notes": ["The remaining notes are on the crystal's structure and ground state.", "The crystal lies 47 meV per atom above another structure of this formula, a measured one (COD 9012372) in space group Pbcm."]}, "run_times": {"this_property": ["Our DFT code, r²SCAN+U single point with Bader charges (28 atoms, 144 k-points, spin-polarised): 73 s on 16 vCPUs (AMD EPYC)."]}}